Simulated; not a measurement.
{"formula": "Pd6Au2In", "space_group": "C2/m", "property": "orbital make-up of the electronic states", "method": {"name": "r²SCAN, with Löwdin's projections of the states", "program": "our DFT code", "known_error": "In our tests on 61 crystals, our DFT code and VASP agreed within 0.05 eV on a centre and 1 point on a share nine times in ten, but another choice of orbitals often changes a share by 10 to 60% of itself, and typically moves a centre by 0.1 eV, or by 0.3 for an early metal's d and 0.7 for a metal's p."}, "notes": ["Our DFT code projects the states on free atoms' orbitals, made orthogonal by Löwdin's method, and our own script averages over energy, so counts and shares are approximate.", "A shell's centre is the mean energy of the middle 80% of its filled states, over all its element's atoms, and its marks are the means around their 10% and 90% points. Its count includes its share of the bonds, so a formally empty shell has one too.", "Energies are from the Fermi level, and states are counted down to −12 eV, or −17 for In 5s and In 5p. A shell may have gaps between its marks, so its centre is a mean and needn't be a level. Weight in a distant band can pull a mark far out, and the centre too.", "Densities of states are of both spins, and are converged to about 5%, except beside narrow peaks and in dips. Those at the Fermi level are averaged over about 0.1 eV, so beside a steep edge they take in its tail.", "The rest of the states lies in shells that aren't named, such as most elements' outer s, or in no orbital, as between the atoms. Most metals' empty p shells aren't projected on, so their neighbours' counts and shares take in part of that weight.", "These states are calculated without spin–orbit coupling, which would split Au 5d and In 5p."], "values": {"filled_shells": {"Pd 4d": {"electrons_per_atom": 9.4, "centre_eV": -2.28, "lower_mark_eV": -4.6, "upper_mark_eV": -0.6}, "Au 5d": {"electrons_per_atom": 9.7, "centre_eV": -4.18, "lower_mark_eV": -5.3, "upper_mark_eV": -1.5}, "In 5s": {"electrons_per_atom": 1.1, "centre_eV": -6.37, "lower_mark_eV": -8.2, "upper_mark_eV": -1.8}, "In 5p": {"electrons_per_atom": 2.0, "centre_eV": -3.92, "lower_mark_eV": -6.3, "upper_mark_eV": -1.1}}, "states_at_the_fermi_level_per_eV_per_atom": 0.61, "mean_states_per_eV_per_atom_in_ranges_from_the_fermi_level": {"−1.5 to 0 eV": 1.54, "−0.3 to 0 eV": 1.01, "0 to 0.3 eV": 0.37, "0 to 1.5 eV": 0.32}, "shares_at_the_fermi_level_percent": {"Pd 4d": 80, "Au 5d": 6, "In 5p": 3, "In 5s": 2, "the rest": 9}, "states_at_the_fermi_level_per_eV_per_atom_of_its_element": {"Pd 4d": 0.73, "Au 5d": 0.16, "In 5s": 0.12, "In 5p": 0.17}}, "structure": {"cell": {"a": 8.713, "b": 4.082, "c": 8.372, "beta": 105.41}, "sites": [["Pd", "4i", 0.0054, 0, 0.3356], ["Pd", "4i", 0.3365, 0, 0.4442], ["Pd", "4i", 0.3384, 0, 0.1108], ["Au", "4i", 0.3243, 0, 0.7694], ["In", "2a", 0, 0, 0]], "relaxed_in": "r²SCAN", "starting_structure": "a calculated one from the Alexandria database"}, "ground_state": {"method": "r²SCAN", "program": "our DFT code", "energy_above_hull_meV_per_atom": 22, "magnetic_order": "none"}, "notes_on_the_results": {"notes": ["Within 1.5 eV of the Fermi level the density of states, per eV and atom and averaged over about 0.1 eV, is highest (1.88) at −0.55 eV. Within 1.5 eV of the Fermi level it is lowest (0.27) at +0.40 eV."]}, "run_times": {"this_property": ["Our DFT code, r²SCAN single point with density of states (9 atoms, 500 k-points, 2,592-point k-mesh for the density of states): 47 s on 16 vCPUs (AMD EPYC)."]}}